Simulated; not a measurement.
{"material": "amorphous SiO₂/largely crystalline HfO₂ with an oxide layer of 75% Nb and 25% Ba", "family": "dipole layers between amorphous silica and largely crystalline hafnia", "design": {"dopant": "Nb", "codopant": "Ba", "share": 25}, "added_cations_1e14_per_cm2": {"Ba": 1.81, "Nb": 5.44}, "method": "Learned potentials made this structure. NEP89 quenched the two films, and PET-MAD relaxed them, and then, with every mass set to 25 u, melted the middle of the stack at 5000 K, held it at 3200 K for 4.5 ps, cooled it to 1400 K in 9 ps and then to 100 K, and relaxed it. r²SCAN at 500 eV (PAW, Γ point, dipole correction) then relaxed it for up to 12 steps, towards 0.12 eV/Å. Atoms tagged 0 stayed where the potentials put them, and those tagged 2 moved as one body. The undoped stacks' and crystalline oxides' values were calculated beforehand in the DFT code, with the same PAW files. A threshold shift is the vacuum step of a blank, which is the same stack with a layer of HfO₂, less this stack's.", "check_against_measurements": "This method missed its check: for six elements, differences between mean shifts were 0.32 V off, where 0.25 was allowed and predicting no change gives 0.44. That supports a large change's direction, and not its size. The other quantities are unchecked. No measured shift was compared for Ba. No measured shift was compared for Nb.", "limits": "There is no silicon channel, gate metal or fixed charge, and the layer was put at the interface by hand. The potentials have no explicit long-range electrostatics. PET-MAD's energies favour large dipoles more than r²SCAN's do, so it probably exaggerates differences between layers. The slab's free faces can set its gap. The melt's height is fixed by an assumed volume for each oxide, which the added thickness mostly repeats.", "note": "This is one small glass. Its step scatters from glass to glass by 0.6 to 1.2 V, depending on the layer, so only the mean of many is a prediction. A state's shares are as the DFT code divides it among the atoms, and another division would give other shares.", "zero_of_the_shifts": "The blank only adds HfO₂ to HfO₂, which should shift nothing, yet its vacuum step lies 0.26 ± 0.05 V from that of the stack with no layer, for an unknown cause. So the zero of these shifts is unsure by about that much, and those from the blank were mostly more negative than the measured ones.", "threshold_shift_of_all_cells_V": {"mean": -0.672, "standard_error": 0.066, "cells": 127, "mean_from_the_stack_with_no_layer": -0.406}, "r2SCAN": {"vacuum_step_hafnia_less_silica_eV": -1.969, "slab_gap_eV": 2.45, "highest_filled_state_shares": {"O": 0.93, "Si": 0.04, "Hf": 0.0, "Nb": 0.0, "Ba": 0.03}, "lowest_empty_state_shares": {"O": 0.3, "Si": 0.0, "Hf": 0.05, "Nb": 0.64, "Ba": 0.0}, "threshold_shift_V": 0.107, "largest_force_left_eV_per_angstrom": 0.101, "dopants": {"Ba": {"effective_coordination_number": 6.06, "oxygen_bond_angstrom": 2.717, "share_of_its_oxygens_on_Si": 0.47, "share_of_its_oxygens_on_Hf": 0.4}, "Nb": {"effective_coordination_number": 5.29, "oxygen_bond_angstrom": 1.963, "share_of_its_oxygens_on_Si": 0.1, "share_of_its_oxygens_on_Hf": 0.76}}, "Si_O_Si_bridges": 44, "oxygens_on_one_Si": 8, "O_O_bonds": 0}, "structure_from_the_learned_potentials": {"cell_angstrom": [10.5, 10.5, 30.0], "elements": "O O O O Si O Si O O O O O Si O O Si Si Si O Si Si O O O Si O Si O O Si O O O Si O O O O O Si Si O O Si O O O O O Si Si O O O O O O Si Si O Si O O O Si Si O O Si O O Si O Hf Hf O O O O O O O O O O O O Hf O O Hf Hf O O O Hf Hf O O Hf O Hf Hf O Hf Hf Hf Hf O O Hf O Hf O O O O O O O O O O Hf O O O O Hf Hf Hf Hf O O O O Hf O Hf O O Hf O O Nb Ba O O Nb Nb O O O O O O O O O Ba O Nb O O O O Nb Nb O", "tags": "0100111100100001010001101111000100100000111011001000101111110001101011012121122222111221122212221112111211211122221211112111212221121222222121111111111111111111111111111", "positions_angstrom": [[7.958, 3.794, 7.776], [8.204, 6.863, 10.451], [5.118, 6.359, 5.476], [9.864, 5.05, 6.225], [2.848, 9.738, 9.698], [0.861, 2.951, 9.99], [6.571, 1.985, 10.646], [8.776, 0.072, 13.265], [9.252, 0.925, 7.927], [0.346, 1.408, 5.794], [7.092, 2.053, 12.117], [6.62, 9.999, 7.79], [1.799, 3.466, 8.738], [5.679, 4.941, 7.564], [5.818, 0.955, 5.616], [7.646, 9.437, 13.674], [1.825, 1.175, 6.472], [6.935, 7.527, 11.227], [1.164, 7.209, 6.682], [4.845, 2.131, 6.167], [5.746, 4.946, 5.932], [6.567, 3.436, 9.823], [0.442, 1.435, 12.248], [1.703, 10.051, 6.477], [3.952, 3.135, 10.886], [6.145, 8.452, 10.144], [6.924, 4.293, 15.551], [6.012, 6.436, 11.996], [5.318, 7.782, 7.805], [0.31, 5.913, 7.256], [3.46, 8.271, 6.13], [4.899, 1.817, 10.703], [8.858, 8.914, 8.956], [5.643, 9.071, 8.738], [1.592, 7.033, 12.587], [2.117, 8.838, 8.556], [7.311, 4.863, 5.467], [4.976, 3.59, 5.415], [1.847, 2.175, 7.76], [2.095, 8.552, 6.957], [9.406, 7.501, 9.54], [0.345, 9.333, 12.301], [7.279, 0.804, 9.739], [9.296, 1.217, 6.297], [8.408, 5.079, 15.721], [3.279, 3.713, 9.49], [4.357, 10.012, 9.056], [9.771, 6.56, 8.282], [0.27, 7.621, 10.386], [6.4, 3.652, 8.248], [5.002, 7.804, 6.205], [8.697, 2.614, 5.721], [8.142, 8.57, 14.953], [8.28, 0.032, 5.748], [9.57, 0.26, 10.546], [5.144, 0.577, 17.006], [3.825, 5.83, 13.557], [8.664, 0.073, 9.215], [1.458, 1.843, 11.04], [4.773, 4.139, 11.887], [6.719, 10.214, 6.152], [3.318, 1.574, 5.894], [5.481, 2.404, 7.677], [7.496, 8.541, 12.352], [1.217, 8.186, 11.568], [8.514, 4.124, 6.279], [2.085, 0.618, 10.126], [6.064, 8.851, 5.528], [9.943, 0.144, 12.111], [6.18, 9.967, 14.237], [1.253, 4.799, 7.989], [5.197, 5.363, 12.915], [6.322, 2.432, 22.761], [8.975, 9.379, 20.456], [7.787, 2.43, 24.154], [0.26, 4.14, 17.244], [10.167, 4.155, 20.894], [1.069, 5.932, 22.764], [1.07, 9.437, 22.761], [1.072, 2.435, 22.771], [9.045, 9.445, 22.563], [3.834, 7.686, 24.52], [5.426, 9.481, 19.171], [10.02, 9.963, 16.312], [10.211, 7.627, 20.866], [6.64, 4.178, 24.583], [3.797, 9.446, 22.564], [0.945, 7.514, 19.087], [4.799, 2.399, 18.7], [3.832, 4.184, 24.53], [5.21, 7.68, 23.054], [7.792, 5.929, 24.152], [7.616, 7.633, 20.811], [1.395, 7.685, 24.573], [9.048, 2.433, 22.572], [5.204, 0.682, 23.053], [3.659, 2.507, 20.47], [2.142, 5.818, 18.9], [7.63, 4.194, 20.593], [10.454, 0.685, 23.056], [4.943, 0.82, 20.865], [5.106, 9.291, 15.847], [3.804, 9.542, 20.43], [6.645, 7.68, 24.579], [6.318, 7.654, 19.182], [6.257, 0.858, 18.73], [7.792, 9.434, 24.15], [2.4, 6.933, 14.362], [2.848, 10.316, 18.794], [1.419, 8.75, 14.69], [2.542, 5.932, 24.15], [6.319, 9.432, 22.764], [2.54, 2.434, 24.158], [9.079, 4.184, 24.527], [5.006, 5.978, 18.965], [1.388, 0.682, 24.582], [7.683, 0.206, 17.285], [1.35, 0.959, 17.212], [1.829, 8.147, 17.38], [5.016, 4.143, 20.714], [9.079, 0.682, 24.528], [2.482, 7.865, 20.349], [9.721, 7.467, 17.085], [8.772, 5.937, 20.491], [6.636, 0.682, 24.579], [10.162, 0.671, 20.952], [3.83, 0.685, 24.527], [1.391, 4.186, 24.585], [10.457, 7.685, 23.051], [8.746, 2.384, 20.432], [3.564, 5.979, 20.398], [10.456, 4.182, 23.059], [10.265, 2.274, 19.076], [9.046, 5.935, 22.567], [9.084, 7.686, 24.52], [3.799, 5.93, 22.567], [2.541, 9.437, 24.148], [3.797, 2.437, 22.572], [5.204, 4.179, 23.058], [2.3, 2.49, 18.853], [6.321, 5.928, 22.768], [0.956, 4.152, 19.268], [4.922, 7.678, 20.886], [8.172, 8.642, 18.737], [8.418, 9.024, 16.815], [5.297, 1.977, 13.797], [6.121, 4.83, 14.195], [2.283, 0.843, 20.887], [1.123, 0.752, 19.389], [1.466, 9.572, 16.287], [0.194, 9.544, 19.141], [7.739, 0.552, 20.228], [2.647, 8.794, 11.008], [10.15, 5.856, 18.958], [6.381, 8.248, 17.011], [2.45, 4.185, 20.744], [3.931, 7.908, 15.246], [2.715, 2.563, 11.797], [3.191, 10.43, 15.868], [9.403, 2.006, 16.314], [7.484, 5.875, 18.819], [10.016, 5.69, 16.515], [7.399, 2.644, 18.754], [0.856, 5.948, 15.301], [7.207, 2.751, 15.332], [3.453, 2.75, 16.006], [3.362, 1.522, 17.217], [6.307, 4.354, 18.973], [6.194, 4.466, 17.027]]}, "structure_after_r2SCAN": {"cell_angstrom": [10.5, 10.5, 30.0], "elements": "O O O O Si O Si O O O O O Si O O Si Si Si O Si Si O O O Si O Si O O Si O O O Si O O O O O Si Si O O Si O O O O O Si Si O O O O O O Si Si O Si O O O Si Si O O Si O O Si O Hf Hf O O O O O O O O O O O O Hf O O Hf Hf O O O Hf Hf O O Hf O Hf Hf O Hf Hf Hf Hf O O Hf O Hf O O O O O O O O O O Hf O O O O Hf Hf Hf Hf O O O O Hf O Hf O O Hf O O Nb Ba O O Nb Nb O O O O O O O O O Ba O Nb O O O O Nb Nb O", "tags": "0100111100100001010001101111000100100000111011001000101111110001101011012121122222111221122212221112111211211122221211112111212221121222222121111111111111111111111111111", "positions_angstrom": [[7.958, 3.794, 7.776], [8.23, 6.826, 10.389], [5.118, 6.359, 5.476], [9.864, 5.05, 6.225], [2.861, 9.743, 9.683], [0.89, 2.966, 10.007], [6.646, 2.012, 10.623], [8.893, 0.164, 13.157], [9.252, 0.925, 7.927], [0.346, 1.408, 5.794], [7.229, 2.106, 12.064], [6.62, 9.999, 7.79], [1.799, 3.466, 8.738], [5.679, 4.941, 7.564], [5.818, 0.955, 5.616], [7.832, 9.474, 13.51], [1.825, 1.175, 6.472], [7.006, 7.548, 11.155], [1.164, 7.209, 6.682], [4.845, 2.131, 6.167], [5.746, 4.946, 5.932], [6.591, 3.461, 9.815], [0.558, 1.433, 12.24], [1.703, 10.051, 6.477], [4.025, 3.151, 10.853], [6.173, 8.485, 10.133], [7.222, 4.366, 15.36], [6.067, 6.501, 11.938], [5.318, 7.782, 7.805], [0.31, 5.913, 7.256], [3.46, 8.271, 6.13], [4.978, 1.828, 10.71], [8.858, 8.914, 8.956], [5.643, 9.071, 8.738], [1.71, 7.015, 12.54], [2.117, 8.838, 8.556], [7.311, 4.863, 5.467], [4.976, 3.59, 5.415], [1.847, 2.175, 7.76], [2.095, 8.552, 6.957], [9.437, 7.504, 9.528], [0.384, 9.305, 12.248], [7.323, 0.8, 9.744], [9.296, 1.217, 6.297], [8.711, 5.147, 15.499], [3.304, 3.697, 9.467], [4.357, 10.012, 9.056], [9.771, 6.56, 8.282], [0.306, 7.595, 10.366], [6.4, 3.652, 8.248], [5.002, 7.804, 6.205], [8.697, 2.614, 5.721], [8.422, 8.607, 14.738], [8.28, 0.032, 5.748], [9.676, 0.292, 10.476], [5.55, 0.722, 16.714], [3.985, 5.802, 13.548], [8.694, 0.071, 9.205], [1.55, 1.871, 11.024], [4.867, 4.169, 11.82], [6.719, 10.214, 6.152], [3.318, 1.574, 5.894], [5.481, 2.404, 7.677], [7.669, 8.576, 12.203], [1.275, 8.158, 11.532], [8.514, 4.124, 6.279], [2.137, 0.64, 10.109], [6.064, 8.851, 5.528], [10.063, 0.156, 12.024], [6.385, 9.997, 14.061], [1.253, 4.799, 7.989], [5.336, 5.373, 12.841], [6.792, 2.617, 22.46], [9.414, 9.556, 20.159], [8.256, 2.614, 23.853], [0.58, 4.227, 17.001], [10.644, 4.356, 20.586], [1.538, 6.117, 22.463], [1.539, 9.621, 22.46], [1.541, 2.62, 22.47], [9.514, 9.63, 22.262], [4.303, 7.871, 24.219], [5.87, 9.676, 18.9], [10.401, 10.105, 15.941], [10.677, 7.795, 20.551], [7.109, 4.362, 24.282], [4.266, 9.631, 22.264], [1.398, 7.686, 18.777], [5.212, 2.501, 18.42], [4.301, 4.369, 24.23], [5.679, 7.865, 22.753], [8.261, 6.114, 23.852], [8.077, 7.802, 20.54], [1.864, 7.87, 24.272], [9.517, 2.618, 22.271], [5.673, 0.867, 22.752], [4.103, 2.661, 20.179], [2.569, 5.986, 18.611], [8.103, 4.386, 20.332], [10.923, 0.87, 22.755], [5.383, 0.99, 20.606], [5.395, 9.349, 15.681], [4.256, 9.733, 20.134], [7.114, 7.865, 24.278], [6.752, 7.832, 18.913], [6.731, 1.022, 18.375], [8.261, 9.618, 23.849], [2.643, 7.025, 14.266], [3.271, 10.452, 18.484], [1.871, 8.976, 14.378], [3.011, 6.117, 23.849], [6.788, 9.616, 22.463], [3.01, 2.618, 23.857], [9.548, 4.369, 24.226], [5.44, 6.168, 18.709], [1.857, 0.867, 24.281], [8.136, 0.393, 16.963], [1.732, 1.112, 16.936], [2.2, 8.254, 17.026], [5.492, 4.298, 20.421], [9.548, 0.866, 24.227], [2.938, 8.046, 20.024], [10.061, 7.644, 16.841], [9.232, 6.126, 20.197], [7.106, 0.867, 24.278], [10.625, 0.83, 20.656], [4.299, 0.87, 24.226], [1.86, 4.371, 24.284], [10.926, 7.87, 22.75], [9.186, 2.552, 20.139], [3.996, 6.169, 20.103], [10.925, 4.366, 22.758], [10.698, 2.423, 18.805], [9.516, 6.12, 22.266], [9.553, 7.871, 24.219], [4.268, 6.115, 22.266], [3.01, 9.622, 23.847], [4.266, 2.622, 22.271], [5.673, 4.363, 22.757], [2.719, 2.642, 18.573], [6.79, 6.113, 22.467], [1.405, 4.304, 18.96], [5.366, 7.87, 20.606], [8.577, 8.854, 18.475], [8.816, 9.16, 16.537], [5.452, 2.003, 13.732], [6.354, 4.882, 14.051], [2.725, 1.009, 20.583], [1.534, 0.917, 19.095], [1.835, 9.739, 16.0], [0.616, 9.713, 18.811], [8.198, 0.729, 19.924], [2.691, 8.8, 10.989], [10.577, 6.024, 18.604], [6.779, 8.381, 16.805], [2.924, 4.356, 20.436], [4.254, 7.953, 15.106], [2.799, 2.589, 11.784], [3.577, 10.594, 15.595], [9.837, 2.148, 15.719], [7.931, 6.051, 18.535], [10.268, 5.797, 16.385], [7.812, 2.829, 18.512], [1.115, 6.074, 15.195], [7.476, 2.819, 15.176], [3.816, 2.913, 15.772], [3.774, 1.664, 16.97], [6.749, 4.526, 18.75], [6.522, 4.594, 16.84]]}, "run_times": ["melt and quench of 2 cells with the learned potential PET-MAD, 64 runs (169 atoms): 2,236 to 5,344 s each on 4 vCPUs (AMD EPYC, Intel Xeon).", "r²SCAN relaxation, 127 runs (169 atoms): 127 to 1,087 s each on 16 vCPUs (AMD EPYC, Intel Xeon).", "HSE06 single point, 4 runs (169 atoms): 777 to 958 s each on 16 vCPUs (Intel Xeon)."]}